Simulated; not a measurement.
{"formula": "La3Ir7Ga2", "space_group": "R-3m", "property": "plasma frequency and Fermi velocity", "method": {"name": "r²SCAN", "program": "The DFT code and BoltzTraP2 26.3.1", "known_error": "In our tests on 28 metals, its plasma frequencies missed the measured ones by 13% in the median and were mostly too high, most of all in the magnets Fe and FeSn, at 1.7 and 2.6 times the measured."}, "notes": ["BoltzTraP2 interpolated the bands from 2128 irreducible k-points. The sums over the Fermi surface are at 300 K, without spin–orbit coupling. The plasma frequency is Drude's, unscreened. All electrons are taken to have one mean free path λ, which isn't calculated. Correlations that make electrons heavier are left out."], "structure": {"cell": {"a": 5.549, "c": 24.749}, "sites": [["La", "3a", 0, 0, 0], ["La", "6c", 0, 0, 0.1406], ["Ir", "3b", 0, 0, 0.5], ["Ir", "18h", 0.1646, 0.8354, 0.2527], ["Ga", "6c", 0, 0, 0.3353]], "relaxed_in": "r²SCAN", "starting_structure": "a calculated one from the Alexandria database"}, "values": {"plasma_frequency_eV": 1.93, "rms_fermi_velocity_1e5_m_per_s": 2.14, "resistivity_times_mean_free_path_1e-16_ohm_m2": 31.2, "lowest_plasma_frequency_eV": 1.89, "highest_plasma_frequency_eV": 1.95, "resistivity_times_mean_free_path_along_best_axis_1e-16_ohm_m2": 31.1, "resistivity_times_mean_free_path_along_worst_axis_1e-16_ohm_m2": 31.3}, "ground_state": {"method": "r²SCAN", "program": "dft", "energy_above_hull_meV_per_atom": 0, "magnetic_order": "none"}, "notes_on_the_results": {"notes": ["The plasma frequency is 1.95 eV in the ab plane and 1.89 along c, with a root mean square of 1.93. On their own k-mesh, these sums have 0.57 states per eV and atom at the Fermi level.", "The resistivity times λ is 31.1 × 10⁻¹⁶ Ω m² in the ab plane and 31.3 along c, with a harmonic mean of 31.2."]}, "run_times": {"this_property": ["r²SCAN single point with band energies (12 atoms, 196 k-points, bands at 48 k-points): 26 s on 4 vCPUs (AMD EPYC).", "r²SCAN single point with band energies, 9 runs (12 atoms, 196 k-points): from 12 s (bands at 132 k-points) to 49 s (bands at 1,064 k-points) on 16 vCPUs, summing to 4.5 min.", "BoltzTraP2, band interpolation and Boltzmann transport, 5 runs (12 atoms, 7 bands): from 4 s (48 irreducible k-points) to 41 s (2,128 irreducible k-points) on 4 vCPUs (AMD EPYC), summing to 61 s.", "Together these used 78 vCPU-minutes."]}}